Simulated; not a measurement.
{"formula": "MgSeO4", "space_group": "Cmcm", "property": "vacancy", "of": {"defect": "O vacancy", "site": ["O", "8f", 0, 0.2444, 0.0406], "charge": 0}, "method": {"name": "r²SCAN supercell, relaxed in a fixed cell", "program": "dft", "known_error": "In 25 pure metals the vacancy's energy was 0.3 eV from the measured one on average and up to 1.1 eV off, and O's in twelve oxides 0.8 eV and up to 1.9; no alloy or metallic compound was checked, and of magnetic compounds only two oxides, whose O vacancies were 0.3 and 0.9 eV too high."}, "notes": ["It is in a supercell of 96 atoms that repeats every 10.9 Å.", "In the compound the chemical potential of O is at most its element's, and wherever it is lower, the vacancy costs less by as much.", "Only the neutral defect was calculated, though in a crystal with a gap a charged one may cost less.", "An element's sites are numbered in the order in which the structure lists them.", "The remaining notes are on the crystal's structure and ground state.", "The gap in r²SCAN is typically 20 to 30% too narrow, by our tests."], "values": {"formation_energy_with_its_atom_put_in_its_element_eV": 0.99, "the_same_with_no_atom_moved_eV": 1.56, "element_as": "O₂ molecules", "change_of_net_moment_muB": 0.0}, "structure": {"cell": {"a": 5.441, "b": 8.197, "c": 6.504}, "sites": [["Mg", "4a", 0, 0, 0], ["Se", "4c", 0, 0.3517, 0.25], ["O", "8f", 0, 0.2444, 0.0406], ["O", "8g", 0.2472, 0.4717, 0.25]], "relaxed_in": "r²SCAN", "starting_structure": "a calculated one from the Materials Project"}, "ground_state": {"method": "r²SCAN", "program": "dft", "energy_above_hull_meV_per_atom": 0, "magnetic_order": "none"}, "notes_on_the_results": {"notes": ["Of the sites that DFT relaxed, the cheapest is O1.", "Relaxing moves the nearest atom, Se, by 0.20 Å inwards.", "The crystal's gap in r²SCAN is 4.03 eV, and the vacancy leaves 2.0 electrons in it, about 0.4 eV above the valence band. Further filled levels lie up to about 0.3 eV above the valence band.", "A learned potential (PET-OMat) gave DFT its first guesses, and found no other low minimum by pushing the atoms around this vacancy. Also relaxed: O2, 0.94 eV higher (its largest move is Mg's 0.27 Å and its highest filled level lies about 0.9 eV above the valence band)."]}, "run_times": {"this_property": ["The learned potential PET-OMat, relaxations of a supercell with a vacancy (95 atoms, 2 defect positions): 1.8 min on 16 vCPUs (AMD EPYC).", "r²SCAN relaxation in a fixed cell, 3 runs (8 k-points): from 28 s (96 atoms, 5 steps) to 39 s (95 atoms, 6 steps) on 16 vCPUs (AMD EPYC), summing to 1.7 min.", "r²SCAN single point, 7 runs (95 atoms): from 14 s (8 k-points) to 51 s (8 k-points, spin-polarised) on 16 vCPUs (AMD EPYC), summing to 3.7 min.", "r²SCAN single point, 2 runs (12 atoms): 7 s (64 k-points) and 11 s (128 k-points) on 4 vCPUs (AMD EPYC).", "Together these used 1.9 vCPU-hours.", "Its runs, timed or not, include those on the perfect crystal, but not any shared ones behind its element's energy."]}}